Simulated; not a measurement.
{"formula": "SrS", "space_group": "Fm-3m", "property": "relaxed structure and ground state", "method": {"name": "BLYP", "program": "dft", "in_general": "The crystal is relaxed with density functional theory in a plane-wave PAW code, using BLYP, a GGA functional, with spin. DFT starts from a learned potential's guess (PET-MAD or PET-OMat) where that lies near the starting structure, and from the starting structure too where the guess goes far. A few collinear magnetic orders are tried wherever a moment survives, and the relaxation keeps the starting symmetry unless such an order lowers it. All this is at 0 K, for perfectly ordered crystals, without zero-point energy, spin–orbit coupling, a Hubbard U or long-range dispersion forces."}, "structure": {"cell": {"a": 6.143}, "sites": [["Sr", "4a", 0, 0, 0], ["S", "4b", 0.5, 0.5, 0.5]], "relaxed_in": "BLYP", "starting_structure": "a measured one from the Crystallography Open Database", "before_relaxation": {"space_group": "Fm-3m", "cell": {"a": 6.019}, "sites": [["Sr", "4a", 0, 0, 0], ["S", "4b", 0.5, 0.5, 0.5]]}}, "values": {"volume_Å3_per_atom": 28.98, "density_g_per_cm3": 3.43, "formation_energy_eV_per_atom": -2.294, "band_gap_eV": 2.69, "least_direct_gap_eV": 3.14, "magnetic_order": "none"}, "measured": ["Measured at an unlisted temperature: a = 6.019 Å (Rutt et al., Chemical Communications, 2006; COD 7101265). The relaxed volume is 6.3% larger."], "notes_on_the_results": {"notes": ["Relaxed SrS: space group Fm-3m, 2 atoms in the primitive cell, 28.98 Å³ per atom, 3.43 g/cm³", "Neighbours: Sr has 6 S at 3.07 Å [SrS₆ octahedron]. S has 6 Sr at 3.07 Å.", "Formation energy: −2.294 eV per atom, from fcc Sr (space group Fm-3m) and orthorhombic S₈ (space group Fddd).", "Magnetism: no moments survive from a start with parallel spins.", "Band gap (BLYP): 2.69 eV, indirect, from Γ to X. The least direct gap is 3.14 eV, at X."]}, "run_times": {"this_calculation": ["BLYP single point, 2 runs (2 atoms): 1 s (6×6×6 k-mesh, spin-polarised) and 1 s (9×9×9 k-mesh) on 4 vCPUs (Intel Xeon).", "BLYP relaxation (2 atoms, 6×6×6 k-mesh, 5 steps): 2 s on 4 vCPUs (Intel Xeon).", "BLYP single point with band energies, 2 runs (2 atoms, 6×6×6 k-mesh): 2 s (bands at 46 k-points) and 3 s (bands at 6 k-points) on 4 vCPUs (Intel Xeon).", "Together these used 36 vCPU-seconds."]}}